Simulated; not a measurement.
{"step": "Mo(CO)2(NO)* → Mo(CO)(NO)* + CO*", "face": "Mo(110)", "about": "Part of a network of reactions for the thermal atomic layer deposition of Mo on itself. The slab was cut from the crystal at rev-vdW-DF2's lattice (a = 3.149 Å), and is 6.7 Å thick, with its lowest 50% of atoms held. In rev-vdW-DF2's tests of this slab with Cl, CO and an adatom, a finer k-mesh than the energies' moved an energy of adsorption by up to 0.03 eV (1.5%), a wider cell (where the site was the same) by 0.02 eV (0.8%), and more held layers by 0.02 eV (0.9%), where the percentages are of those energies' mean size. ", "method": "Plane-wave PAW DFT in our DFT code. rev-vdW-DF2 made the structures and vibrations, from starts that learned potentials proposed, and r²SCAN+rVV10, optB88-vdW and RPBE are single points on those structures. optB88-vdW is close kin to rev-vdW-DF2, so their agreement shows little, and RPBE has no dispersion, so it binds large fragments too weakly. A star marks what is adsorbed. Each fragment is alone in its cell on a clean face, where a film that grows is crowded and rough. Energies are electronic, with no zero-point energy unless they say so. The slab is Mo64, with its lowest 32 atoms held, in a cell of 1.12 nm² by 22.5 Å, with a dipole correction. Its k-mesh is 2×2 shifted for structures and 3×3 for energies, which are extrapolated from a Gaussian smearing of 0.2 eV. Each energy had a search for lower electronic states. rev-vdW-DF2's also tested for a magnet, and the other methods have spin only where it found one. Wavenumbers are with the slab held still, so by the reduced mass the stretch of a bond to one of its atoms is too low, by up to about half where that atom is much the lighter. Reactants and products are each at their lowest found, and apart, from runs that aren't among those timed here. Atoms count as bonded within 1.22 times the sum of their covalent radii plus 0.1 Å, and hollows of different stacking aren't told apart.", "search": "The learned potential PET-MAD began 18 scans and 40 guesses with the bonds half made, and refined the lowest, which it also tried at 24 other places. Another learned potential climbed from 32 copies of the lowest tops. A second search began from a low pose of Mo(CO)2(NO)* that DFT had relaxed, and DFT also tried pulling that apart. DFT tried 5 of the lowest paths, and a lower one may exist. Moves between sites and conformers are taken to be faster than the step. One calculator jumped between all these structures, which is the likely cause of any warning on its trajectory's energy.", "known_errors": ["Against 15 barriers of small molecules on Ru, Rh, Ir and NiAl, derived from measurements (three are those of functionals that match molecular beams, one of them RPBE), the mean absolute error was 0.41 eV (46% of the mean size) in rev-vdW-DF2, 0.50 (55%) in r²SCAN+rVV10, 0.35 (39%) in optB88-vdW and 0.16 (18%) in RPBE. On average rev-vdW-DF2 put the 7 from the gas 0.56 eV (77%) too low, the 5 splittings on the surface 0.29 eV (31%) too low and the 3 recombinations 0.28 eV (22%) too high. In rev-vdW-DF2, 29 differences between them of over 0.2 eV (0.87 on average) were 58% off, and 86% had the right sign. So rev-vdW-DF2 missed our pass mark (0.2 eV and 25%, with differences under 50% off and 85% right in sign). RPBE met it. Trends between faces are barely tested. No measured case had a halogen, a precursor or a large ligand, or was on Mo or a silicide.", "In all 26 whole reactions that were checked against tabulated enthalpies (of metal halides, carbonyls and RuO₄), all four methods put the way from the gaseous precursor to the film too far uphill, by a mean 1.6 to 1.9 eV a molecule (47% to 57% of the mean size). Their spread doesn't show this error, and how it's shared among the steps is unknown.", "A random 162 steps were searched again on PET-MAD alone, about three times as hard and from another seed. In rev-vdW-DF2 its top was over 0.1 eV lower (about 14% of a typical barrier) in 24, and that much higher in 11. Only 10 of the lower ones were converged saddles that lead to the products, and those were at most 0.5 eV lower.", "As a test of the program alone, VASP made r²SCAN+rVV10 single points on the same structures for 1099 steps of smaller fragments without spin. Its barriers differed from our DFT code's by a mean 0.004 eV (0.6% of their mean size), and by at most 0.03."], "outcome": "The top is a saddle that was converged on DFT's forces, with a negative curvature along its mode. DFT relaxations from its two sides gave the structures before and after it. Those could stop at 0.05 eV/Å, so either may be a shelf and no true minimum.", "top_above_the_reactants_eV": {"rev-vdW-DF2": 0.53, "r²SCAN+rVV10": 0.53, "optB88-vdW": 0.46, "RPBE": 0.4, "range": "0.13 eV, 27% of their mean size (0.07 eV without RPBE)"}, "reaction_energy_eV": {"rev-vdW-DF2": 0.09, "r²SCAN+rVV10": 0.06, "optB88-vdW": 0.04, "RPBE": 0.01, "range": "0.08 eV, of values near zero (0.05 eV without RPBE)", "signs": "too near zero to tell"}, "rates": {"about": "By transition-state theory, at kT/h over the highest in free energy of the top and the two sides, with no tunnelling, diffusion or count of equivalent paths. Where two fragments meet, a constant is per site, and is to be multiplied by both coverages. The adsorbate's atoms vibrate harmonically on a rigid slab, with imaginary modes and those under 50 cm⁻¹ raised to that, which understates the entropy of what is loosely bound.", "°C": [200, 300, 400], "forward": {"rev-vdW-DF2_zero_point_change_to_the_top_eV": 0.01, "rev-vdW-DF2_prefactor_over_the_top_at_300_°C_per_s": "1.1e+13", "log10_rate_constant_per_s": {"rev-vdW-DF2": [7.3, 8.3, 9.1], "r²SCAN+rVV10": [7.3, 8.3, 9.1], "optB88-vdW": [8.1, 9.0, 9.6], "RPBE": [8.7, 9.5, 10.0], "range": [1.4, 1.2, 0.9], "range_without_RPBE": [0.8, 0.7, 0.5]}}, "backward": {"rev-vdW-DF2_zero_point_change_to_the_top_eV": 0.02, "rev-vdW-DF2_prefactor_over_the_top_at_300_°C_per_s": "1.9e+12", "log10_rate_constant_per_s": {"rev-vdW-DF2": [7.4, 8.3, 8.9], "r²SCAN+rVV10": [7.1, 8.0, 8.6], "optB88-vdW": [7.7, 8.5, 9.0], "RPBE": [7.9, 8.6, 9.2], "range": [0.8, 0.6, 0.6], "range_without_RPBE": [0.6, 0.5, 0.4]}}}, "in_rev-vdW-DF2": {"apart": {"Mo(CO)2(NO)*": "Mo to 4 Mo; C to 3 Mo (×2); O to 1 Mo; N to 3 Mo; O to 2 Mo", "Mo(CO)(NO)*": "Mo to 4 Mo; C to 3 Mo; N to 3 Mo; O to 2 Mo", "CO*": "C to 2 Mo; O to 1 Mo"}, "along_the_path": {"before": {"eV_against_the_top_on_the_structures_mesh": -0.15, "parting_Mo1–C2_Å": 2.33, "bonded": "Mo to 4 Mo; C to 3 Mo (×2); O to 2 Mo; N to 3 Mo; O to 1 Mo"}, "top": {"eV_against_the_top_on_the_structures_mesh": 0.0, "parting_Mo1–C2_Å": 3.09, "bonded": "Mo to 4 Mo; C to 1 Mo; C to 3 Mo; O to 2 Mo; N to 3 Mo; O to 1 Mo"}, "after": {"eV_against_the_top_on_the_structures_mesh": -0.33, "parting_Mo1–C2_Å": 5.07, "bonded": "Mo to 4 Mo; C to 3 Mo (×2); O to 1 Mo (×2); O to 2 Mo; N to 3 Mo"}}, "at_the_top": {"bonds_to_the_slab_Å": {"Mo1–Mo(s)": [2.44, 2.46, 2.89, 2.96], "C2–Mo(s)": [2.03], "C4–Mo(s)": [2.22, 2.37, 2.46], "O5–Mo(s)": [2.16, 2.43], "N6–Mo(s)": [2.1, 2.2, 2.31], "O7–Mo(s)": [1.99]}, "own_bonds_Å": {"C2–O3": 1.18, "Mo1–C4": 2.03, "C4–O5": 1.33, "Mo1–N6": 2.13, "N6–O7": 1.42}, "bader_charge_e": -2.48, "bader_charges_e": {"Mo1": 0.68, "C2": 0.6, "O3": -1.14, "C4": -0.15, "O5": -1.1, "N6": -0.77, "O7": -0.61}, "work_function_eV": {"clean": 4.84, "with_it": 4.94}, "d_band_centre_of_the_bonded_atoms_when_clean_eV": -0.21, "largest_move_of_a_slab_atom_Å": 0.24, "wavenumbers_cm-1": "56i 62 119 132 143 154 211 279 302 325 343 357 389 393 413 428 462 480 818 1131 1793", "structure_Å": "Mo1 0.00 0.00 1.88; C2 -2.82 -1.27 1.95; O3 -2.45 -1.20 3.06; C4 -0.55 1.94 1.65; O5 -1.10 3.15 1.80; N6 0.51 -2.04 1.52; O7 0.39 -3.32 2.11; Mo(s) -0.91 -1.32 0.01; Mo(s) -1.82 1.20 -0.01; Mo(s) 1.93 -1.39 0.12; Mo(s) 1.04 1.24 0.05; Mo(s) -3.60 -1.34 0.08; Mo(s) 0.08 3.73 0.09; Mo(s) -2.70 3.83 0.09; Mo(s) 0.09 -3.91 0.24"}}, "run_times": ["a search for a fragment's poses with the learned potential PET-MAD (71 atoms): 608 s on 16 vCPUs (AMD EPYC).", "a search for a step's saddles with the learned potential PET-MAD, 2 runs (71 atoms): 1,111 to 1,474 s each on 16 vCPUs (AMD EPYC).", "rev-vdW-DF2 search for a saddle and its ends in our DFT code, with the learned potential PET-MAD choosing the steps, 3 runs (71 atoms): 1,045 to 2,471 s each on 16 vCPUs (AMD EPYC).", "rev-vdW-DF2 relaxation of a slab in our DFT code (64 atoms): 29 s on 16 vCPUs (AMD EPYC).", "rev-vdW-DF2 single point on a slab in our DFT code, with a search for lower electronic states, 3 runs (64 to 71 atoms): 19 to 1,263 s each on 16 vCPUs (AMD EPYC, Intel Xeon).", "r²SCAN+rVV10 single point on a slab in our DFT code, with a search for lower electronic states, 2 runs (64 to 71 atoms): 112 to 123 s each on 16 vCPUs (AMD EPYC).", "optB88-vdW single point on a slab in our DFT code, with a search for lower electronic states, 2 runs (64 to 71 atoms): 37 to 52 s each on 16 vCPUs (AMD EPYC).", "RPBE single point on a slab in our DFT code, with a search for lower electronic states, 2 runs (64 to 71 atoms): 32 to 95 s each on 16 vCPUs (AMD EPYC, Intel Xeon).", "searches for saddles and their ends with a learned potential, and not DFT (71 atoms): 20 s on one shared H100.", "rev-vdW-DF2 force constants of an adsorbate by finite differences in our DFT code, 2 runs (71 atoms): 363 to 968 s each on 16 vCPUs (AMD EPYC, Intel Xeon)."]}